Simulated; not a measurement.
{"formula": "NiPdGe", "space_group": "P4/nmm", "property": "surface energy and work function", "of": {"face": "(0 0 1)", "termination": "Pd, with Ge at 0.72 Å beneath it as cut"}, "method": {"name": "r²SCAN on a slab", "program": "dft", "known_error": "In our r²SCAN tests, work functions were 0.2 eV too low on average and up to 0.7 (37 faces of 16 crystals), and five elements' mean surface energies within 21% of measurement; compounds' are untested."}, "notes": ["The surface stress is rough: in our test on one face of a metal, it went from 0.8 to 1.9 N/m with the mesh and the thickness.", "The cut breaks 30.7 Pd–Pd (3.09 Å) and 15.4 Pd–Ge (2.46 Å) bonds per nm², for the two new faces together.", "The slab is bare and stoichiometric. A learned potential (PET-OMat) chose its cut and starting positions, from which r²SCAN relaxed it. A reconstruction may have been missed, and no other thickness was tried."], "caution": "The crystal's structure or ground state is in some doubt; see the notes after the results.", "values": {"surface_energy_J_per_m2": 1.18, "work_function_eV": 4.4, "tensile_surface_stress_averaged_over_directions_N_per_m": 1.7, "outer_atoms_move_out_from_slab_middle_A": {"Pd": -0.2}}, "structure": {"origin_choice": 2, "cell": {"a": 3.609, "c": 6.214}, "sites": [["Ni", "2a", 0.75, 0.25, 0], ["Pd", "2c", 0.25, 0.25, 0.3604], ["Ge", "2c", 0.25, 0.25, 0.7561]], "relaxed_in": "r²SCAN", "starting_structure": "a calculated one from the Materials Project", "slab": {"atoms": 12, "thickness_A": 12.4, "surface_cell": {"a": 3.61, "b": 3.61, "gamma": 90.0}}}, "ground_state": {"method": "r²SCAN", "program": "dft", "energy_above_hull_meV_per_atom": 0, "magnetic_order": "none"}, "notes_on_the_results": {"notes": ["The remaining notes are on the crystal's structure and ground state.", "Learned potentials relaxed some other structures of this formula and put them higher, and DFT didn't calculate them, so one may still be lower."]}, "run_times": {"this_property": ["The learned potential PET-OMat, first guess at the structure, which DFT may not use (6 atoms): 14 s on 4 vCPUs (AMD EPYC).", "The learned potential PET-OMat, screening and relaxations of candidate slabs, 3 runs (at most 112 atoms): from 32 s (1 face) to 2.9 min (12 faces) on 16 vCPUs, summing to 4.2 min.", "r²SCAN relaxation in a fixed cell, 4 runs (cell with vacuum): from 13 s (12 atoms, 100 k-points, 4 steps) to 2.1 min (48 atoms, 30 k-points, 5 steps) on 16 vCPUs (AMD EPYC), summing to 3.5 min.", "r²SCAN single point, 4 runs: from 14 s (6 atoms, 2,475 k-points) to 42 s (6 atoms, 2,520 k-points) on 4 vCPUs (AMD EPYC), summing to 1.7 min.", "r²SCAN single point, 4 runs: from 17 s (12 atoms, 1,350 k-points) to 2.3 min (48 atoms, 75 k-points, cell with vacuum) on 16 vCPUs (AMD EPYC), summing to 4.1 min.", "Together these used 3.3 vCPU-hours.", "These runs were for 4 cuts of its faces together."]}}